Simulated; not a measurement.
{"series": "Capture at the (+2/+1) level of Sn_Zn in wurtzite ZnO, alone and with a neighbouring defect", "what_changes": "the neighbour", "about": "These values are gathered from the members' own records, and the series may have further members that aren't given here. A pair of members is compared in the methods that have both. The methods disagree on it if two put it in opposite orders, each by more than any stated margin, and it's otherwise too close to tell if one is within that margin. Signs are counted likewise. A percentage is null where the mean size is within the margin. Agreement between methods doesn't show that they're right.", "quantities": [{"quantity": "the level above the valence band, in eV", "methods_and_checks": ["DFT, in supercells of 120 to 224 sites, with the screened hybrid HSE06, r²SCAN with 1/ε∞ of exact exchange (DD-r²SCAN), the middle-range hybrid HISS and plain r²SCAN. Each has its own band edges and its own curves, along the line between the two charges' minima. A small v is a vacancy. HSE06's levels passed their lab check, missing 55 measured ones, mostly in Si, Ge and GaN, by 0.13 eV on average (10% of the gap), while HISS's and r²SCAN's failed it. HSE06's differences within a host missed by 0.14 eV, nearly their own mean size, its only three in oxides were about 0.4 eV too shallow, and no gate oxide or silicon nitride was checked."], "members": [{"member": "Sn_Zn", "note": "It's outside the gap in r²SCAN.", "HSE06": 2.32, "DD-r²SCAN": 2.85, "HISS": 3.1, "r²SCAN": 1.27}, {"member": "Sn_Zn–v_Zn", "note": "Its own record has further notes.", "HSE06": 0.08}, {"member": "Sn_Zn–H_i", "note": "+2 is never the stable charge. Its own record has further notes.", "HSE06": 0.91, "DD-r²SCAN": 1.36, "HISS": 1.45, "r²SCAN": 0.06}, {"member": "F_O–Sn_Zn", "note": "+2 is never the stable charge. Its own record has further notes.", "HSE06": 0.99, "DD-r²SCAN": 1.39, "HISS": 1.49, "r²SCAN": 0.12}, {"member": "Mg_Zn–Sn_Zn", "note": "It's outside the gap in r²SCAN.", "HSE06": 2.34, "DD-r²SCAN": 2.86, "HISS": 3.11, "r²SCAN": 1.28}, {"member": "Al_Zn–Sn_Zn", "note": "+2 is never the stable charge. Its own record has further notes.", "HSE06": 1.91, "DD-r²SCAN": 2.37, "HISS": 2.47, "r²SCAN": 0.98}, {"member": "Cu_Zn–Sn_Zn", "note": "Its own record has further notes.", "HSE06": 1.83, "DD-r²SCAN": 2.44, "HISS": 2.34, "r²SCAN": 0.74}, {"member": "Ga_Zn–Sn_Zn", "note": "+2 is never the stable charge. Its own record has further notes.", "HSE06": 1.97, "DD-r²SCAN": 2.39, "HISS": 2.49}, {"member": "Ag_Zn–Sn_Zn", "note": "It's outside the gap in r²SCAN.", "HSE06": 0.42, "DD-r²SCAN": 0.78, "HISS": 0.74, "r²SCAN": -0.19}, {"member": "In_Zn–Sn_Zn", "note": "Its own record has further notes.", "HSE06": 1.95, "DD-r²SCAN": 2.41, "HISS": 2.53, "r²SCAN": 1.04}]}, {"quantity": "the mean of the two charges' relaxation energies, in eV", "methods_and_checks": ["DFT, in supercells of 120 to 224 sites, with the screened hybrid HSE06, r²SCAN with 1/ε∞ of exact exchange (DD-r²SCAN), the middle-range hybrid HISS and plain r²SCAN. Each has its own band edges and its own curves, along the line between the two charges' minima. A small v is a vacancy. These missed their lab check: 20 in HSE06, mostly in GaN, were too large by 0.17 eV on average (53% of their mean), as an offset and not a factor, though changes within a host were good to 28%."], "members": [{"member": "Sn_Zn", "note": "HSE06's, DD-r²SCAN's, HISS's and r²SCAN's rest on an extended curve.", "DD-r²SCAN": 0.5, "HISS": 0.61, "r²SCAN": 0.3}, {"member": "Sn_Zn–v_Zn", "note": "Its own record has further notes. HSE06's rests on an extended curve.", "DD-r²SCAN": 0.89}, {"member": "Sn_Zn–H_i", "note": "+2 is never the stable charge. Its own record has further notes. r²SCAN's rests on an extended curve.", "HSE06": 0.86, "DD-r²SCAN": 0.9, "r²SCAN": 0.68}, {"member": "F_O–Sn_Zn", "note": "+2 is never the stable charge. Its own record has further notes. r²SCAN's rests on an extended curve.", "DD-r²SCAN": 1.04, "HISS": 1.14}, {"member": "Mg_Zn–Sn_Zn", "note": "HSE06's, DD-r²SCAN's, HISS's and r²SCAN's rest on an extended curve.", "HISS": 0.64}, {"member": "Al_Zn–Sn_Zn", "note": "+2 is never the stable charge. Its own record has further notes. HSE06's, DD-r²SCAN's and r²SCAN's rest on an extended curve.", "HSE06": 0.77}, {"member": "Cu_Zn–Sn_Zn", "note": "Its own record has further notes.", "HSE06": 0.91, "DD-r²SCAN": 0.98, "HISS": 1.02, "r²SCAN": 0.62}, {"member": "Ga_Zn–Sn_Zn", "note": "+2 is never the stable charge. Its own record has further notes. HSE06's, DD-r²SCAN's and HISS's rest on an extended curve."}, {"member": "Ag_Zn–Sn_Zn", "note": "r²SCAN's rests on an extended curve.", "DD-r²SCAN": 0.83, "HISS": 0.93, "r²SCAN": 0.54}, {"member": "In_Zn–Sn_Zn", "note": "Its own record has further notes. HSE06's, DD-r²SCAN's, HISS's and r²SCAN's rest on an extended curve.", "HSE06": 0.64, "DD-r²SCAN": 0.72, "HISS": 0.9}]}, {"quantity": "the classical barrier to capturing an electron, in eV, where the level is in the gap and the curves give one under 2.5", "methods_and_checks": ["DFT, in supercells of 120 to 224 sites, with the screened hybrid HSE06, r²SCAN with 1/ε∞ of exact exchange (DD-r²SCAN), the middle-range hybrid HISS and plain r²SCAN. Each has its own band edges and its own curves, along the line between the two charges' minima. A small v is a vacancy. These missed their lab check: half of 16 in HSE06 were 0.12 to 2.3 eV where the measured activation energy is under 0.09, so a high one doesn't show that the real capture is slow."], "members": [{"member": "Sn_Zn", "note": "HSE06's, DD-r²SCAN's and HISS's rest on an extended curve.", "HSE06": 0.01, "DD-r²SCAN": 0.01, "HISS": 0.01}, {"member": "Sn_Zn–v_Zn", "note": "Its own record has further notes. HSE06's is 0.8 to 1.4, by where the extension begins. DD-r²SCAN's rests on an extended curve. In HSE06 the range of the electron's barrier includes an extension from a point at which two orbitals seem to mix, which tends to be too high."}, {"member": "Sn_Zn–H_i", "note": "+2 is never the stable charge. Its own record has further notes. DD-r²SCAN's, HISS's and r²SCAN's rest on an extended curve.", "r²SCAN": 0.08}, {"member": "F_O–Sn_Zn", "note": "+2 is never the stable charge. Its own record has further notes. HSE06's, HISS's and r²SCAN's rest on an extended curve.", "HSE06": 0.09, "r²SCAN": 0.04}, {"member": "Mg_Zn–Sn_Zn", "note": "HSE06's, DD-r²SCAN's and HISS's rest on an extended curve.", "HSE06": 0.02, "DD-r²SCAN": 0.0, "HISS": 0.01}, {"member": "Al_Zn–Sn_Zn", "note": "+2 is never the stable charge. Its own record has further notes. HSE06's, DD-r²SCAN's, HISS's and r²SCAN's rest on an extended curve.", "HSE06": 0.0, "DD-r²SCAN": 0.04, "HISS": 0.03, "r²SCAN": 0.03}, {"member": "Cu_Zn–Sn_Zn", "note": "Its own record has further notes.", "HSE06": 0.0, "DD-r²SCAN": 0.0, "HISS": 0.02, "r²SCAN": 0.0}, {"member": "Ga_Zn–Sn_Zn", "note": "+2 is never the stable charge. Its own record has further notes. HSE06's, DD-r²SCAN's and HISS's rest on an extended curve.", "HSE06": 0.0, "DD-r²SCAN": 0.06, "HISS": 0.01}, {"member": "Ag_Zn–Sn_Zn"}, {"member": "In_Zn–Sn_Zn", "note": "Its own record has further notes. HSE06's, DD-r²SCAN's, HISS's and r²SCAN's rest on an extended curve.", "HSE06": 0.01, "DD-r²SCAN": 0.05, "HISS": 0.02, "r²SCAN": 0.02}]}, {"quantity": "the classical barrier to capturing a hole, in eV, where the level is in the gap and the curves give one under 2.5", "methods_and_checks": ["DFT, in supercells of 120 to 224 sites, with the screened hybrid HSE06, r²SCAN with 1/ε∞ of exact exchange (DD-r²SCAN), the middle-range hybrid HISS and plain r²SCAN. Each has its own band edges and its own curves, along the line between the two charges' minima. A small v is a vacancy. These missed their lab check: half of 16 in HSE06 were 0.12 to 2.3 eV where the measured activation energy is under 0.09, so a high one doesn't show that the real capture is slow."], "members": [{"member": "Sn_Zn", "note": "HSE06's rests on an extended curve."}, {"member": "Sn_Zn–v_Zn", "note": "Its own record has further notes.", "DD-r²SCAN": 0.02}, {"member": "Sn_Zn–H_i", "note": "+2 is never the stable charge. Its own record has further notes.", "HSE06": 0.0, "DD-r²SCAN": 0.08, "HISS": 0.07}, {"member": "F_O–Sn_Zn", "note": "+2 is never the stable charge. Its own record has further notes.", "HSE06": 0.0, "DD-r²SCAN": 0.05, "HISS": 0.04}, {"member": "Mg_Zn–Sn_Zn"}, {"member": "Al_Zn–Sn_Zn", "note": "+2 is never the stable charge. Its own record has further notes.", "r²SCAN": 0.02}, {"member": "Cu_Zn–Sn_Zn", "note": "Its own record has further notes. r²SCAN's rests on an extended curve.", "r²SCAN": 0.0}, {"member": "Ga_Zn–Sn_Zn", "note": "+2 is never the stable charge. Its own record has further notes. DD-r²SCAN's rests on an extended curve."}, {"member": "Ag_Zn–Sn_Zn", "HSE06": 0.05, "DD-r²SCAN": 0.0, "HISS": 0.01}, {"member": "In_Zn–Sn_Zn", "note": "Its own record has further notes.", "r²SCAN": 0.06}]}]}